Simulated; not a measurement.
{"formula": "GaZrSe", "space_group": "I4/mmm", "property": "orbital make-up of the electronic states", "method": {"name": "r²SCAN, with Löwdin's projections of the states", "program": "our DFT code", "known_error": "In our tests on 61 crystals, our DFT code and VASP agreed within 0.05 eV on a centre and 1 point on a share nine times in ten, but another choice of orbitals often changes a share by 10 to 60% of itself, and typically moves a centre by 0.1 eV, or by 0.3 for an early metal's d and 0.7 for a metal's p."}, "notes": ["Our DFT code projects the states on free atoms' orbitals, made orthogonal by Löwdin's method, and our own script averages over energy, so counts and shares are approximate.", "A shell's centre is the mean energy of the middle 80% of its filled states, over all its element's atoms, and its marks are the means around their 10% and 90% points. Its count includes its share of the bonds, so a formally empty shell has one too.", "Energies are from the Fermi level, and states are counted down to −17 eV. A shell may have gaps between its marks, so its centre is a mean and needn't be a level. Weight in a distant band can pull a mark far out, and the centre too.", "Densities of states are of both spins, and are converged to about 5%, except beside narrow peaks and in dips. Those at the Fermi level are averaged over about 0.1 eV, so beside a steep edge they take in its tail.", "The rest of the states lies in shells that aren't named, such as most elements' outer s, or in no orbital, as between the atoms. Most metals' empty p shells aren't projected on, so their neighbours' counts and shares take in part of that weight.", "These states are calculated without spin–orbit coupling, which would split Se 4p."], "caution": "The crystal's structure or ground state is in some doubt; see the notes after the results.", "structure": {"cell": {"a": 3.705, "c": 16.812}, "sites": [["Ga", "4c", 0, 0.5, 0], ["Zr", "4e", 0, 0, 0.1344], ["Se", "4e", 0, 0, 0.3093]], "relaxed_in": "r²SCAN", "starting_structure": "a calculated one from the Alexandria database"}, "values": {"filled_shells": {"Ga 4s": {"electrons_per_atom": 1.1, "centre_eV": -6.23, "lower_mark_eV": -9.3, "upper_mark_eV": -2.6}, "Ga 4p": {"electrons_per_atom": 2.2, "centre_eV": -2.76, "lower_mark_eV": null, "upper_mark_eV": -0.4}, "Zr 4d": {"electrons_per_atom": 3.0, "centre_eV": -2.53, "lower_mark_eV": null, "upper_mark_eV": -0.4}, "Se 4p": {"electrons_per_atom": 4.5, "centre_eV": -3.8, "lower_mark_eV": -5.7, "upper_mark_eV": -1.8}}, "states_at_the_fermi_level_per_eV_per_atom": 0.4, "mean_states_per_eV_per_atom_in_ranges_from_the_fermi_level": {"−1.5 to 0 eV": 0.58, "−0.3 to 0 eV": 0.51, "0 to 0.3 eV": 0.3, "0 to 1.5 eV": 0.21}, "shares_at_the_fermi_level_percent": {"Zr 4d": 42, "Ga 4p": 37, "Se 4p": 15, "Ga 4s": 2, "the rest": 4}, "states_at_the_fermi_level_per_eV_per_atom_of_its_element": {"Ga 4s": 0.019, "Ga 4p": 0.43, "Zr 4d": 0.5, "Se 4p": 0.18}}, "ground_state": {"method": "r²SCAN", "program": "our DFT code", "energy_above_hull_meV_per_atom": 48, "magnetic_order": "none"}, "notes_on_the_results": {"notes": ["Part of Ga 4p lies far down, among the s bands, which pull its lower mark down to −7.8 eV, so that isn't given as a value.", "Part of Zr 4d lies far down, among the s bands, which pull its lower mark down to −7.6 eV, so that isn't given as a value.", "Within 1.5 eV of the Fermi level the density of states, per eV and atom and averaged over about 0.1 eV, is highest (0.95) at −0.80 eV. It stays above half of that from −1.08 to −0.08 eV. Within 1.5 eV of the Fermi level it is lowest (0.12) at +0.75 eV.", "The remaining notes are on the crystal's structure and ground state.", "Another structure of this formula, one from Alexandria in space group P4/nmm, lies 15 meV per atom below the crystal."]}, "run_times": {"this_property": ["Our DFT code, r²SCAN single point with density of states (6 atoms, 10×10×10 k-mesh, 18×18×18 k-mesh for the density of states): 14 s on 16 vCPUs (AMD EPYC)."]}}